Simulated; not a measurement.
{"formula": "Ca3RuGa3", "space_group": "C2/m", "property": "plasma frequency and Fermi velocity", "method": {"name": "r²SCAN", "program": "The DFT code and BoltzTraP2 26.3.1", "known_error": "In our tests on 28 metals, its plasma frequencies missed the measured ones by 13% in the median and were mostly too high, most of all in the magnets Fe and FeSn, at 1.7 and 2.6 times the measured."}, "notes": ["BoltzTraP2 interpolated the bands from 1564 irreducible k-points. The sums over the Fermi surface are at 300 K, without spin–orbit coupling. The plasma frequency is Drude's, unscreened. All electrons are taken to have one mean free path λ, which isn't calculated. Correlations that make electrons heavier are left out."], "values": {"plasma_frequency_eV": 2.51, "rms_fermi_velocity_1e5_m_per_s": 3.21, "resistivity_times_mean_free_path_1e-16_ohm_m2": 26.9, "lowest_plasma_frequency_eV": 1.28, "highest_plasma_frequency_eV": 3.44, "resistivity_times_mean_free_path_along_best_axis_1e-16_ohm_m2": 14.9, "resistivity_times_mean_free_path_along_worst_axis_1e-16_ohm_m2": 88.8}, "structure": {"cell": {"a": 10.778, "b": 4.439, "c": 14.764, "beta": 111.27}, "sites": [["Ca", "4i", 0.026, 0, 0.3873], ["Ca", "4i", 0.1025, 0, 0.9241], ["Ca", "4i", 0.2565, 0, 0.2319], ["Ru", "4i", 0.2628, 0, 0.5904], ["Ga", "4i", 0.3455, 0, 0.4524], ["Ga", "4i", 0.3964, 0, 0.9221], ["Ga", "4i", 0.4289, 0, 0.7559]], "relaxed_in": "r²SCAN", "starting_structure": "a calculated one from the Alexandria database"}, "ground_state": {"method": "r²SCAN", "program": "dft", "energy_above_hull_meV_per_atom": 21, "magnetic_order": "none"}, "notes_on_the_results": {"notes": ["The plasma frequency is 3.44 eV along b, 2.34 normal to the ab plane and 1.28 along a, with a root mean square of 2.51. On their own k-mesh, these sums have 0.55 states per eV and atom at the Fermi level.", "The resistivity times λ is 14.9 × 10⁻¹⁶ Ω m² along b, 30.3 normal to the ab plane and 88.8 along a, with a harmonic mean of 26.9."]}, "run_times": {"this_property": ["r²SCAN single point with band energies, 7 runs (14 atoms, 144 k-points): from 17 s (bands at 82 k-points) to 1.7 min (bands at 1,564 k-points) on 16 vCPUs, summing to 5.6 min.", "BoltzTraP2, band interpolation and Boltzmann transport, 4 runs (14 atoms, 8 bands): from 3 s (82 irreducible k-points) to 12 s (1,564 irreducible k-points) on 4 vCPUs (AMD EPYC), summing to 22 s.", "Together these used 91 vCPU-minutes."]}}